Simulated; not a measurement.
{"property": "capture of carriers at a defect's level", "host": "α-quartz SiO₂", "formula": "SiO2", "space_group": "P3_221", "defect": "B on a site of Si next to C on a site of O", "symbol": "B_Si–C_O", "level": "(0/-1)", "method": "Every value is calculated by DFT, and not measured, in our plane-wave PAW DFT code. Each is under its method's name: the screened hybrid HSE06; DD-r²SCAN, which is r²SCAN with a share of 1/ε∞ = 0.417 of unscreened exact exchange; the middle-range hybrid HISS; or plain r²SCAN, whose gap is too narrow. The cell has 144 sites, on r²SCAN's lattice, with one mean-value k-point and smooth cutoffs centred on 510 eV (HSE06 and HISS) and 540 eV (DD-r²SCAN and r²SCAN). Each charge's start came from a search of many sites, shapes and spins in r²SCAN and HSE06, on an earlier build. HSE06 relaxed those starts. To find two states that a downhill path joins, one charge's structure is then given the other charge and relaxed. Each method relaxed both states at those spins, and followed each along the line through the minima, with closed shells kept unpolarised. Lower electronic states were searched for at both minima's structures, and not at the other points. The points take a looser SCF tolerance than the default, which moved a test's energy by under 0.2 meV. Where the carrier leaves its orbital on the defect, the difference of the two curves is extended as a straight line. Levels have Kumagai and Oba's correction (Phys. Rev. B 89, 195205), and count from that method's own band edges. The ions beyond the cell are added, as a second vibration that a point charge displaces, to the relaxation energies, Huang–Rhys factors, light, barriers and cross-sections. Cross-sections follow Alkauskas, Yan and Van de Walle (Phys. Rev. B 90, 075202), on each method's anharmonic curves. All take HSE06's electron–phonon coupling with the bands within 26 meV of the edge, uncorrected for the cell's charge, and a point charge's Sommerfeld factor at HSE06's harmonic mean mass. That analysis is by our own code. There is no spin–orbit coupling, dispersion term, vibrational entropy or narrowing of the gap by vibrations.", "lab_check": {"result": "This kind missed most of the marks that were set before it was compared with measurements. Only its levels passed. The figures are HSE06's, mostly for Si, Ge and GaN, and no gate oxide or silicon nitride was checked.", "levels": "Passed in HSE06 and DD-r²SCAN, and missed in the other two. 55 of 57 were found, and missed by 0.13 eV on average (10% of the gap), and by up to 0.67. DD-r²SCAN's missed by 0.13, HISS's by 0.18 and r²SCAN's by 0.28. Differences within a host missed by 0.14 eV, which is 90% of their mean size, though those over 0.2 eV had the right sign in 93% of pairs. The only three in oxides (Ga₂O₃ and ZnO) were all about 0.4 eV too shallow (34 to 71% of their depth). HSE06's gaps of GaN and AlN are 8% too narrow, and the other hybrids' 5 to 16% too wide. Oxides' gaps may be further off.", "relaxation_energies": "Missed. 20 were too large by 0.17 eV on average (53% of the measured mean), as an offset and not a factor, and the other hybrids' were larger still. In GaN about 0.07 eV of that comes from how the measured ones are defined. Changes within a host were good to 28%, and those over 0.1 eV had the right sign in 96% of pairs. Ten phonon energies were 37% too low, largely as they leave out the ions beyond the cell.", "light": "Missed. All 16 energies were too low, by 0.45 eV on average (17%; DD-r²SCAN's missed by 12% and HISS's by 11%) and by up to 1.3 in ZnO, though changes over 0.2 eV within a host all had the right sign. Ten widths in GaN were within 11% on average, but their order was unreliable.", "cross_sections": "Missed badly. 30 of 44 got a value. The 16 that release under three times their relaxation energy were off by a median factor of 10, and by up to 10⁵. The other 14 were off by a median factor of about 6,000, and by up to 10¹⁰ or more, nearly all too low, as were all 7 at attractive centres.", "barriers": "Missed. The cross-sections' own had a value for only 11, which missed by 0.02 eV on average, or as much as their size. Of the 16 classical barriers on the curves, 8 were under 0.1 eV, and the rest were 0.12 to 2.3 eV. So a high barrier or a small cross-section here doesn't show that the real capture is slow."}, "known_error": "A random sample, of 69 levels of 25 defects, was repeated in HSE06 in a cell about twice as large, at one k-point. In gaps over 2 eV the levels moved by 0.3% of the gap on average, the relaxation energies by 1.5% of their mean and the barriers by 5% of theirs. In narrower gaps those were 1.3%, 7% and 27%, the last mostly in a few cases. Cross-sections typically moved under twofold, but at worst by over 10⁵ (in Ge). By the later, fuller set of those repeats, about one in nine distances between the minima, and one in seven Huang–Rhys factors, moved by 10% or more. Searching 26 crossings in all coordinates changed their barriers by about 20% of their mean, and lowered 5 by over 0.1 eV. In a small cell, VASP's HSE06 repeated 172 sums of the two relaxation energies to 0.3% of their mean in the wider gaps, and to 0.5% in the narrower. In one more it ended in another electronic state, and was 55% higher. A barrier that rests on an extended curve is rough. Searching 61 defects again, with three times the random moves, found a lower state at 7 of their 183 stable charges (4%).", "definitions": "Q is the mass-weighted distance along the straight line from the higher charge's minimum (x = 0) to the lower's (x = 1). A charge's relaxation energy is its energy at the other's structure above its own minimum. Its phonon energy is from the cell's curvature along Q about that minimum, and its Huang–Rhys factor counts the phonons in its relaxation. A barrier on the curves is the least classical energy at which the two states meet, with the carrier at its band's edge. Tunnelling or a crossing off the line can make a real activation energy far lower, and a repulsive centre's field adds to it. Marcus's is (released − λ)²/4λ, for the mean relaxation energy λ, where the two are within twofold. A capture is inverted if it releases more than the final charge's relaxation energy. Light's energies are vertical ones, between the level and that band's edge. They're given where they lie in the gap and both charges keep the carrier on the defect, and don't show that it glows. A width is at half height, for a Gaussian. It takes one vibration along the line for all those in the cell, and so is narrower than they would give wherever soft and stiff ones both take part. A cross-section is for direct capture by many phonons alone, into one final structure, and is the coefficient over √(3kT/m), with the density-of-states mass. It leaves out capture through excited or hydrogen-like states, other vibrations, Auger capture and light, so a real one can be far larger. The carrier is taken to be in its band, though many oxides trap holes by themselves. A host's atom between the sites, with an empty site beside it, has sometimes just swung aside by about 1 Å, with its bonds whole. A small v is a vacancy.", "notes_with_values_in_HSE06_unless_they_name_another_method": ["Some of these results are doubtful; see the notes after them."], "band_gap_eV": {"HSE06": 7.82, "DD-r²SCAN": 10.58, "HISS": 8.97, "r²SCAN": 6.61}, "level_above_valence_band_eV": {"HSE06": 7.56, "DD-r²SCAN": 9.43, "HISS": 8.48, "r²SCAN": 6.6}, "distance_between_the_minima_u½Å": {"HSE06": 4.52, "DD-r²SCAN": 4.64, "HISS": 4.71, "r²SCAN": 4.45}, "longest_move_of_an_atom_Å": {"HSE06": 0.53, "DD-r²SCAN": 0.55, "HISS": 0.55, "r²SCAN": 0.56}, "part_of_each_relaxation_energy_from_ions_beyond_the_cell_eV": 0.33, "states": [{"charge": 0, "net_spin_μB": 1, "structure_in_HSE06": "One C lies between the sites, with 1 O at 1.38 Å, 1 B at 1.55 Å and 1 Si at 1.86 Å. One B lies 0.54 Å from a 4-fold site of Si, with 2 O at 1.35 to 1.36 Å and 1 C at 1.55 Å. A 2-fold site of O is empty, 1.18 Å from the C and 1.85 Å from the B. Those two atoms are 1.55 Å apart.", "relaxation_energy_eV": {"HSE06": 2.77, "DD-r²SCAN": 3.0, "HISS": 3.01, "r²SCAN": 2.68}, "phonon_energy_meV": {"HSE06": 31, "DD-r²SCAN": 32, "HISS": 31, "r²SCAN": 31}, "Huang_Rhys_factor": {"HSE06": 81.0, "DD-r²SCAN": 87.0, "HISS": 88.0, "r²SCAN": 78.0}}, {"charge": -1, "net_spin_μB": 2, "structure_in_HSE06": "One O lies between the sites, with 1 C at 1.36 Å and 1 Si at 1.77 Å. One C lies between the sites, with 1 O at 1.36 Å, 1 B at 1.56 Å and 1 Si at 1.82 Å. One B lies 0.36 Å from a 4-fold site of Si, with 2 O at 1.39 Å and 1 C at 1.56 Å. A 2-fold site of O is empty, 2.49 Å from the O, 1.20 Å from the C and 1.90 Å from the B. A 2-fold site of O is empty, 1.09 Å from the O, 1.48 Å from the C and 1.76 Å from the B. The two empty sites are 2.62 Å apart.", "relaxation_is_a_rough_one_from_an_extended_curve_in": "HSE06, DD-r²SCAN, HISS and r²SCAN", "relaxation_energy_eV": {"HSE06": 1.91, "DD-r²SCAN": 2.38, "HISS": 2.22, "r²SCAN": 2.41}, "phonon_energy_meV": {"HSE06": 35, "DD-r²SCAN": 36, "HISS": 35, "r²SCAN": 35}, "Huang_Rhys_factor": {"HSE06": 48.0, "DD-r²SCAN": 60.0, "HISS": 56.0, "r²SCAN": 63.0}}], "electron_capture": {"reaction": "B_Si–C_O(0) + e⁻ → B_Si–C_O(-1)", "centre": "neutral", "energy_released_eV": {"HSE06": 0.26, "DD-r²SCAN": 1.16, "HISS": 0.49, "r²SCAN": 0.01}, "barrier_rests_on_an_extended_curve_in": "DD-r²SCAN, HISS and r²SCAN", "barrier_on_the_curves_eV": {"DD-r²SCAN": "0.1 to 0.3, by where the extension begins"}, "Marcus's_barrier_eV": {"HSE06": 0.46, "DD-r²SCAN": 0.22, "HISS": 0.43, "r²SCAN": 0.63}, "absorbed_light_that_frees_the_carrier_eV": {"HSE06": 3.03, "DD-r²SCAN": 4.16, "HISS": 3.5, "r²SCAN": 2.68}, "direct_multiphonon_cross_section_at_300_K_cm²": {"HSE06": 2.7e-21, "HISS": 1.6e-20, "r²SCAN": 9.2e-24}, "its_range_among_the_hybrids_in_decades": 0.8, "in_HSE06": {"coupling_eV_per_u½Å": 0.1, "coupling_taken_at": "B_Si–C_O(-1)", "Sommerfeld_factor_at_300_K": 1.0, "coefficient_at_300_K_cm³_per_s": 4.4e-14, "cross_section_cm²": {"150 K": "under 1e-24", "450 K": 4.2e-19}, "its_activation_energy_near_300_K_eV": 0.38}}, "hole_capture": {"reaction": "B_Si–C_O(-1) + h⁺ → B_Si–C_O(0)", "centre": "attractive", "energy_released_eV": {"HSE06": 7.56, "DD-r²SCAN": 9.43, "HISS": 8.48, "r²SCAN": 6.6}, "barrier_rests_on_an_extended_curve_in": "HSE06, DD-r²SCAN, HISS and r²SCAN", "barrier_on_the_curves_eV": {"DD-r²SCAN": "over 2.5", "HISS": "over 2.5"}, "Marcus's_barrier_eV": {"HSE06": "over 2.5", "DD-r²SCAN": "over 2.5", "HISS": "over 2.5", "r²SCAN": 1.62}, "emitted_light_eV": {"HSE06": 4.79, "DD-r²SCAN": 6.42, "HISS": 5.47, "r²SCAN": 3.92}, "its_width_at_0_K_eV": {"HSE06": 0.8, "DD-r²SCAN": 0.82, "HISS": 0.82, "r²SCAN": 0.78}, "doubts_on_the_cross_section": "An attractive centre often captures much faster through its hydrogen-like states.", "direct_multiphonon_cross_section_at_300_K_cm²": {"HSE06": "under 1e-24", "DD-r²SCAN": "under 1e-24", "HISS": "under 1e-24", "r²SCAN": "under 1e-24"}, "in_HSE06": {"coupling_eV_per_u½Å": 0.016, "coupling_taken_at": "B_Si–C_O(-1)", "Sommerfeld_factor_at_300_K": 63.0}}, "agreement_between_methods": {"the_level_lies": {"in the gap's upper half": "HSE06, DD-r²SCAN, HISS and r²SCAN"}, "the_lower_barrier_on_the_curves_is": {"the electron's": "HSE06, HISS and r²SCAN"}, "the_electron's_capture_is": {"not inverted": "HSE06, DD-r²SCAN, HISS and r²SCAN"}, "the_hole's_capture_is": {"inverted": "HSE06, DD-r²SCAN, HISS and r²SCAN"}, "range_of_λ_among_the_hybrids_as_percent_of_its_mean": 14}, "atoms_in_HSE06": {"orbital_that_takes_the_carrier": "By Löwdin's projections at x = 0.4 and one k-point, which can make like atoms differ, it has 28% on B1 (mostly p), 18% on Si2 (mostly p) and 8% on O3 (mostly p), and 9% on the half of the atoms that is furthest from the defect.", "bonds_and_near_distances_that_change_most_Å_from_0_to_-1": ["B1–Si2 3.42 → 2.84", "C1–Si2 2.91 → 2.70", "Si2–O3 1.630 → 1.772", "O5–Si2 1.627 → 1.691", "Si2–O6 1.614 → 1.675", "O7–Si2 1.610 → 1.663", "Si3–O5 1.629 → 1.584", "O1–B1 1.351 → 1.392"], "columns": "atom | place at x = 0, in Å from the defect's middle | move to x = 1, in Å | moments at x = 0 and 1, in μB | Bader charges likewise", "nearest_atoms": ["C1 | -0.07 -0.31 -0.60 | -0.07 0.02 -0.14 | 0.60 0.59 | -0.83 -0.93", "B1 | 0.31 -0.51 0.89 | 0.02 -0.23 -0.21 | 0.05 0.22 | 2.32 2.17", "O1 | 1.63 -0.47 1.17 | 0.00 0.02 -0.09 | 0.02 0.07 | -1.65 -1.67", "O2 | -0.61 -0.88 1.82 | 0.02 -0.15 -0.13 | 0.02 0.05 | -1.65 -1.67", "O3 | 0.27 -1.45 -1.29 | -0.06 0.29 -0.44 | 0.14 0.31 | -1.43 -1.36", "Si1 | -0.98 1.06 -1.47 | -0.04 0.05 -0.04 | 0.09 0.11 | 3.25 3.23", "O4 | -1.68 2.08 -0.43 | -0.15 0.03 -0.09 | 0.00 0.00 | -1.68 -1.68", "Si2 | 1.25 -2.73 -1.54 | -0.10 0.13 0.22 | 0.02 0.38 | 3.34 2.82", "O5 | 2.07 -3.37 -0.28 | 0.10 -0.10 0.00 | 0.00 0.08 | -1.67 -1.69", "O6 | 2.32 -2.25 -2.65 | 0.00 0.01 0.19 | 0.01 0.01 | -1.67 -1.67", "O7 | 0.31 -3.89 -2.13 | -0.04 0.09 0.08 | 0.00 0.02 | -1.67 -1.68", "Si3 | 2.71 -4.73 0.33 | 0.03 -0.06 0.04 | 0.00 0.01 | 3.35 3.34"]}, "curves_in_HSE06": {"columns": "x | Q in u½Å | the cell's energy in eV above its own minimum, of B_Si–C_O(0) | of B_Si–C_O(-1). Brackets mark a point that the curve leaves out, as one charge's electrons are changing their state there or before it, and a dash one that wasn't obtained.", "points": ["-1.01 | -4.58 | 2.610 | (3.364)", "-0.75 | -3.41 | 1.411 | (2.197)", "-0.50 | -2.26 | 0.608 | (1.419)", "-0.24 | -1.10 | 0.141 | (0.972)", "0.00 | 0.00 | 0.000 | (0.830)", "0.20 | 0.90 | 0.094 | (0.828)", "0.40 | 1.81 | 0.378 | 0.695", "0.60 | 2.71 | 0.860 | 0.389", "0.80 | 3.62 | 1.547 | 0.111", "1.00 | 4.52 | 2.442 | 0.000", "1.23 | 5.57 | (3.633) | 0.167", "1.44 | 6.49 | – | 0.603", "1.66 | 7.52 | – | 1.386", "1.92 | 8.66 | – | 2.561"]}, "host_crystal": {"primitive_cell_Å": ["4.9192 0.0000 0.0000", "-2.4596 4.2602 0.0000", "0.0000 0.0000 5.4160"], "supercell_matrix": [[-2, 1, 0], [-2, -3, 0], [2, 1, 2]], "nearest_image_Å": 13, "means_over_directions_in_r²SCAN": {"optical_permittivity": 2.4, "static_permittivity": 4.5, "mean_longitudinal_optical_phonon_meV": 124}, "masses_of_one_band_and_valley_in_HSE06": {"electron": {"density_of_states": 0.49, "harmonic_mean": 0.49}, "hole": {"density_of_states": 4.2, "harmonic_mean": 3.0}}}, "notes_on_the_results": {"notes_with_values_in_HSE06_unless_they_name_another_method": ["In B_Si–C_O(0), C has left its site.", "This B_Si–C_O(-1) lies 2.28 eV above the lowest that was found at that charge, and so is metastable. The level between the two charges' lowest states is at 5.29 eV from the valence band's edge.", "In B_Si–C_O(-1), C has left its site.", "In DD-r²SCAN the carrier changes its orbital on the defect between the minima. The curves keep to one orbital, so barriers beyond that change are less sure.", "A level that involves a strongly relaxed state can depend on the cell. "]}, "run_times": ["HSE06 relaxation and search for lower electronic states in our DFT code, 4 runs (144 atoms): 21 to 34 s each on one H100.", "HSE06 in our DFT code: both charges' relaxations, the points of both curves, and the searches for lower electronic states (144 atoms): 207 s on one H100.", "HSE06 relaxation of the perfect supercell, and band edges in the primitive cell, in our DFT code (144 atoms): 15 s on one H200.", "HSE06 electron–phonon couplings with the band edges in our DFT code (144 atoms): 77 s on one H100.", "DD-r²SCAN in our DFT code: both charges' relaxations, the points of both curves, and the searches for lower electronic states (144 atoms): 223 s on one H100.", "DD-r²SCAN relaxation of the perfect supercell, and band edges in the primitive cell, in our DFT code (144 atoms): 14 s on one H200.", "HISS in our DFT code: both charges' relaxations, the points of both curves, and the searches for lower electronic states (144 atoms): 253 s on one H100.", "HISS relaxation of the perfect supercell, and band edges in the primitive cell, in our DFT code (144 atoms): 24 s on one H200.", "r²SCAN in our DFT code: both charges' relaxations, the points of both curves, and the searches for lower electronic states (144 atoms): 665 s on 32 vCPUs (AMD EPYC 9755).", "r²SCAN relaxation of the perfect supercell, and band edges in the primitive cell, in our DFT code (144 atoms): 10 s on 32 vCPUs (AMD EPYC)."]}